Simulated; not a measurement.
{"formula": "VMoO5", "space_group": "P4/n", "property": "the band gap in the modified Becke–Johnson potential, a semilocal stand-in for a hybrid", "method": {"name": "the mBJ potential, starting from the crystal as relaxed in r²SCAN+U+rVV10 (U = 1 eV on V and 2.7 eV on Mo)", "program": "VASP 6.6.1", "run_in": "mBJ", "in_general": "Tran and Blaha's potential (2009) is made for gaps. It is self-consistent on the ground state's structure and magnetic order, without spin–orbit coupling. In our tests against measured gaps, it erred by 0.2 eV without bias for 29 common s–p semiconductors, where r²SCAN was 0.55 too low. mBJ averaged 0.7 too low for wide-gap insulators, 0.4 for empty d shells and 1.3 for copper(I). Open d shells can be far off. VASP gives the potential and its levels, and our own scripts find the band edges.", "caveats": ["The authors of mBJ fitted its two parameters to the measured band gaps of 23 solids, and this crystal may have been among them."]}, "structure": {"origin_choice": 2, "cell": {"a": 6.552, "c": 4.127}, "sites": [["V", "2c", 0.25, 0.25, 0.3434], ["Mo", "2a", 0.25, 0.75, 0], ["O", "2c", 0.25, 0.25, 0.7325], ["O", "8g", 0.0367, 0.6911, 0.7563]], "relaxed_in": "r²SCAN+U+rVV10 (U = 1 eV on V and 2.7 eV on Mo)", "starting_structure": "a measured one from the Crystallography Open Database"}, "values": {"band_gap_in_mBJ_in_eV": 2.6, "excess_of_the_least_direct_gap_over_the_band_gap_in_mBJ_in_eV": 0.01}, "notes_on_the_results": {"notes": ["Band gap in mBJ, by VASP, on the structure and in the magnetic order that r²SCAN+U+rVV10 gave: 2.60 eV, indirect, from A to M. The least direct gap is 2.61 eV, at M. It has no U, but was started by a run in r²SCAN with one, in the ground state's filling of the d orbitals, and kept that filling.", "The potential's strength c, which follows from the cell's mean of |∇ρ|/ρ, is 1.45. Becke and Johnson's own potential has c = 1.", "Band gap in r²SCAN+U+rVV10 itself, by our DFT code in the ground state: 1.81 eV, direct, at M.", "Moments within atomic spheres in mBJ: V 0.68 μB (r²SCAN+U+rVV10 has 0.67)."]}, "run_times": {"this_calculation": ["VASP, mBJ ground state and band-edge search, including its r²SCAN+U start (14 atoms, 48 k-points, spin-polarised): 5.7 min on 16 vCPUs (Intel Xeon)."]}}